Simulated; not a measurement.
{"formula": "Sc4AuZn3", "space_group": "P4/mmm", "property": "relaxed structure and formation energy", "method": {"name": "r²SCAN", "program": "dft", "known_error": "On alloys and other crystals with few anions or none in our tests, it missed measured formation enthalpies by 0.05 eV per atom and volumes by 1.5% on average. Its competing phases and elements may have used any of our builds. Put on one zero, their energies agreed within 0.13 meV per atom in nine of ten, but about one magnetic run in fifty ended in another state."}, "notes": ["A learned potential took the relaxation's first steps, and DFT finished it. No distortion of lower symmetry was looked for, except any that an order of spins or orbitals brings, so the crystal may be unstable against one.", "The values with spin–orbit coupling rest on a further run, with no atom moved. All the others leave it out.", "The hull is built from a list of measured and predicted phases of these elements, in the same method. Most of those were relaxed by a learned potential and then loosely by DFT, which in a few left the potential's cell as it was.", "In our tests the cohesive energies of 22 transition metals missed by 0.4 eV per atom on average, and a compound carries its elements' errors in proportion.", "The states at the Fermi level are averaged over about 0.1 eV.", "A label such as Sc1 counts that element's sites, in the structure's order.", "The formation energy is relative to hcp Sc (ferromagnetic in r²SCAN, unlike the real metal; the moments lower that metal by about 40 meV per Sc atom), fcc Au and hcp Zn."], "structure": {"cell": {"a": 3.355, "c": 13.274}, "sites": [["Sc", "2g", 0, 0, 0.1274], ["Sc", "2g", 0, 0, 0.3759], ["Au", "1c", 0.5, 0.5, 0], ["Zn", "1d", 0.5, 0.5, 0.5], ["Zn", "2h", 0.5, 0.5, 0.2544]], "relaxed_in": "r²SCAN", "before_relaxation": {"source": "a calculated one from the Alexandria database", "space_group": "P4/mmm", "cell": {"a": 3.385, "c": 13.288}, "sites": [["Sc", "2g", 0, 0, 0.1269], ["Sc", "2g", 0, 0, 0.3756], ["Au", "1c", 0.5, 0.5, 0], ["Zn", "1d", 0.5, 0.5, 0.5], ["Zn", "2h", 0.5, 0.5, 0.2544]]}}, "values": {"formation_energy_eV_per_atom": -0.526, "energy_above_hull_meV_per_atom": 4, "cohesive_energy_eV_per_atom": 3.52, "band_gap_eV": 0.0, "states_at_fermi_level_per_eV_per_atom": 0.69, "unenhanced_sommerfeld_coefficient_mJ_per_K2_per_mol_of_atoms": 1.63, "density_g_per_cm3": 6.37, "volume_Å3_per_atom": 18.68, "magnetic_order": "none", "formation_energy_with_spin_orbit_eV_per_atom": -0.535, "band_gap_with_spin_orbit_eV": 0.0, "states_at_fermi_level_with_spin_orbit_per_eV_per_atom": 0.69, "dimensions_of_bonding": 3, "is_polar": false, "nearest_neighbours_Å": {"Sc–Zn": 2.87, "Sc–Au": 2.91}, "neighbours": {"Sc1": "4 Zn at 2.91 Å, 4 Au at 2.91 Å and 6 Sc (1 at 3.30, 4 at 3.36 and 1 at 3.38 Å)", "Sc2": "8 Zn (4 at 2.87 and 4 at 2.89 Å) and 6 Sc (2 at 3.30 and 4 at 3.36 Å)", "Au": "8 Sc at 2.91 Å, 4 Au at 3.36 Å and 2 Zn at 3.38 Å", "Zn1": "8 Sc at 2.89 Å and 6 Zn (2 at 3.26 and 4 at 3.36 Å)", "Zn2": "8 Sc (4 at 2.87 and 4 at 2.91 Å), 5 Zn (1 at 3.26 and 4 at 3.36 Å) and 1 Au at 3.38 Å"}, "lowest_mixture_of_other_formulas": [{"formula": "Sc6AuZn5", "space_group": "Cmmm", "share_of_atoms": 0.75, "formation_energy_eV_per_atom": -0.489, "structure_is_from": "Alexandria"}, {"formula": "Sc2AuZn", "space_group": "P4/mmm", "share_of_atoms": 0.25, "formation_energy_eV_per_atom": -0.651, "structure_is_from": "OQMD"}], "energy_above_that_mixture_meV_per_atom": 4}, "notes_on_the_results": {"notes": ["Another structure of this formula, one built by analogy with a form of Pd₄AuZn₃, in space group P4/mmm too, lies 5 meV per atom below the crystal, which counts as a tie, and has nearly the same volume.", "No lower state came from starting with parallel or opposed spins."]}, "run_times": {"relaxation_and_ground_state": ["The learned potential PET-MAD, first guess at the structure, which DFT may not use (8 atoms): 16 s on 4 vCPUs (AMD EPYC).", "r²SCAN single point, 10 runs: from 9 s (8 atoms, 256 k-points, light settings) to 35 s (16 atoms, 128 k-points, spin-polarised, light settings) on 4 vCPUs (AMD EPYC), summing to 3.3 min.", "r²SCAN single point (16 atoms, 128 k-points, spin-polarised, light settings): 14 s on 16 vCPUs (AMD EPYC).", "r²SCAN relaxation (8 atoms, 256 k-points, 5 steps): 17 s on 4 vCPUs (AMD EPYC).", "r²SCAN single point with band energies (8 atoms, 288 k-points, bands at 162 k-points): 19 s on 4 vCPUs (AMD EPYC).", "r²SCAN single point with density of states (8 atoms, 144 k-points, 1,152-point k-mesh for the density of states): 18 s on 4 vCPUs (AMD EPYC).", "r²SCAN+SOC single point with density of states (8 atoms, 144 k-points, 1,152-point k-mesh for the density of states): 17 s on 16 vCPUs (AMD EPYC).", "Together these used 26 vCPU-minutes."]}}